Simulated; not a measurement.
{"formula": "Sr2Ag5Zn12", "space_group": "R-3m", "property": "electric field gradients and quadrupole couplings", "method": {"name": "r²SCAN", "program": "dft", "known_error": "In our tests on 74 crystals, 83 quadrupole couplings of various elements lay typically 10% from the measured ones, and within 25% four times in five, though small ones can be far off."}, "notes": ["The gradients are for atoms at rest. Vzz is the tensor's principal value of largest size. A coupling is the size of eQVzz/h, for the isotope's tabulated quadrupole moment Q (Stone, IAEA, INDC(NDS)-0833, 2021). A site's number counts its element's sites in the structure's order."], "caution": "Some of these results are doubtful; see the notes after them.", "structure": {"cell": {"a": 9.319, "c": 13.387}, "sites": [["Sr", "6c", 0, 0, 0.3417], ["Ag", "6c", 0, 0, 0.1024], ["Ag", "9d", 0.5, 0, 0.5], ["Zn", "18f", 0.2921, 0, 0], ["Zn", "18h", 0.1632, 0.8368, 0.4898]], "relaxed_in": "r²SCAN", "starting_structure": "a calculated one from the Alexandria database"}, "values": {"sites": {"Sr": {"Vzz_1e21_V_per_m2": 0.39, "asymmetry": 0.0, "isotope": "87Sr", "quadrupole_coupling_size_MHz": 2.84, "highest_NQR_line_MHz": 0.474}, "Ag1": {"Vzz_1e21_V_per_m2": 6.59, "asymmetry": 0.0}, "Ag2": {"Vzz_1e21_V_per_m2": -3.03, "asymmetry": 0.28}, "Zn1": {"Vzz_1e21_V_per_m2": -3.44, "asymmetry": 0.94, "Vzz_axis": "at 17° to its shortest bond (to Ag)", "isotope": "67Zn", "quadrupole_coupling_size_MHz": 10.2, "highest_NQR_line_MHz": 2.71}, "Zn2": {"Vzz_1e21_V_per_m2": -1.55, "asymmetry": 0.46, "Vzz_axis": "at right angles to c", "isotope": "67Zn", "quadrupole_coupling_size_MHz": 4.58, "highest_NQR_line_MHz": 1.32}}}, "ground_state": {"method": "r²SCAN", "program": "dft", "energy_above_hull_meV_per_atom": 55, "magnetic_order": "none"}, "notes_on_the_results": {"notes": ["At Zn2, a coarser mesh of k-points changes the gradient by 5%.", "At Sr, Ag1 and Ag2, a coarser mesh of k-points may change the gradient by up to a quarter, or by 0.04 × 10²¹ V/m² where it is small.", "Where the asymmetry is near 1, Vzz's sign and axis say little."]}, "run_times": {"this_property": ["r²SCAN single point with electric field gradients, 2 runs (19 atoms): 21 s (9×9×9 k-mesh) and 27 s (7×7×7 k-mesh) on 16 vCPUs."]}}